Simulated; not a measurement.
{"fragment": "Mo(C6H6)2(NH3)", "formula": "MoC12H15N", "abbreviations": {"C6H6": "benzene, C6H6"}, "face": "β-Mo₂N(001)", "about": "Part of a network of reactions for the thermal atomic layer deposition of Mo2N on itself. The slab was cut from the crystal at rev-vdW-DF2's lattice (a = 4.244, c = 7.987 Å), and is 10.3 Å thick, with its lowest 67% of atoms held and Mo and N outermost. In rev-vdW-DF2 it had the lowest surface energy of 12 endings with the film's own formula, of 8 low-index faces that aren't polar, each in its smallest cell. In rev-vdW-DF2's tests of this slab with Cl, CO and an adatom, a finer k-mesh than the energies' moved an energy of adsorption by up to 0.03 eV (1.3%), a wider cell (where the site was the same) by 0.01 eV (0.4%), and more held layers by 0.01 eV (0.6%), where the percentages are of those energies' mean size. In rev-vdW-DF2 3.5% of the bulk crystal's phonon modes are imaginary, down to 125i cm⁻¹, so it may distort, though this slab didn't. By that functional's static energies this ending would take up more N wherever the film is stable, so a lone fragment here binds to a face that would probably be partly covered. Vibrations are taken on a rigid slab, so by the reduced mass the stretch of a bond to one of its N, other than H's, can be a quarter or more too low. The film is taken to be this form of the crystal, though it may grow in another, or be amorphous.", "method": "Plane-wave PAW DFT. rev-vdW-DF2 made the structures and vibrations, from starts that learned potentials proposed, and r²SCAN+rVV10, optB88-vdW and RPBE are single points on those structures. optB88-vdW is close kin to rev-vdW-DF2, so their agreement shows little, and RPBE has no dispersion, so it binds large fragments too weakly. A star marks what is adsorbed. Each fragment is alone in its cell on a clean face, where a film that grows is crowded and rough. Energies are electronic, with no zero-point energy unless they say so. The slab is Mo108N54, with its lowest 108 atoms held, in a cell of 1.62 nm² by 27.5 Å, with a dipole correction. Its k-mesh is 2×2 shifted for structures and 2×2 shifted for energies, which are extrapolated from a Gaussian smearing of 0.2 eV. Each energy had a search for lower electronic states. rev-vdW-DF2's also tested for a magnet, and the other methods have spin only where it found one. Free molecules and solids were relaxed in rev-vdW-DF2 too, in cells and meshes of their own, and each method has one cutoff for them and the slab. Atoms count as bonded within 1.22 times the sum of their covalent radii plus 0.1 Å, and hollows of different stacking aren't told apart. Wavenumbers are with the slab held still, so by the reduced mass the stretch of a bond to one of its atoms is too low, by up to about half where that atom is much the lighter.", "search": "The learned potential PET-MAD relaxed 112 starts, which were made by docking it at random sites. It then tried 96 changes to the lowest. Another learned potential relaxed 144 more starts. DFT relaxed 2 of the proposed structures.", "known_errors": ["Against 9 binding energies of H, O and small molecules on Ru, Rh and Ir, derived from measurements, the mean absolute error was 0.33 eV (29% of the mean size) in rev-vdW-DF2, 0.49 (43%) in r²SCAN+rVV10, 0.33 (29%) in optB88-vdW and 0.29 (25%) in RPBE. In rev-vdW-DF2, all of them were too strong. RPBE's error is mostly that of NH₃ and two alkanes, which it binds too weakly or not at all. In rev-vdW-DF2, 7 differences between them of over 0.2 eV (0.61 on average) were 25% off, and 100% had the right sign. So rev-vdW-DF2 missed our pass mark (0.2 eV and 25%, with differences under 50% off and 85% right in sign). Trends between faces are barely tested. No measured case had a halogen, a precursor or a large ligand, or was on Mo or a compound.", "In all 26 whole reactions that were checked against tabulated enthalpies (of metal halides, carbonyls and RuO₄), all four methods put the way from the gaseous precursor to the film too far uphill, by a mean 1.6 to 1.9 eV a molecule (47% to 57% of the mean size). Their spread doesn't show this error, and how it's shared among the steps is unknown.", "A random 75 early fragments were searched again, about three times as hard and from another seed. In rev-vdW-DF2 that found a state over 0.1 eV lower (3% of a mean formation energy) in 6 of them, by at most 0.8 eV. The larger ones among them had had about 50 to 65 starts on PET-MAD, where later ones have 112."], "first_starts_that_became_something_else_on_PET-MAD": {"Mo(C6H6)2* + NH3*": 10, "Mo(cyclo[CCHCHCHCHCH])(C6H6)(NH3)* + H*": 6, "MoH(cyclo[CCHCHCHCHCH])(C6H6)(NH3)*": 5, "Mo(cyclo[CH(NH3)CHCHCHCHCH])(C6H6)*": 2, "others": 5}, "formation_energy_eV": {"reaction": "Mo(solid) + 12 CH4(g) + NH3(g) → Mo(C6H6)2(NH3)* + 18 H2(g)", "rev-vdW-DF2": 9.06, "r²SCAN+rVV10": 10.31, "optB88-vdW": 9.04, "RPBE": 14.44, "range": "5.40 eV, 50% of their mean size (1.27 eV without RPBE)", "signs": "agree"}, "in_rev-vdW-DF2": {"bonded": "Mo to 4 Mo and 1 N; C to 1 Mo (×8); C to 2 Mo (×2); H to 1 Mo (×2)", "bonds_to_the_slab_Å": {"Mo1–N(s)": [1.96], "Mo1–Mo(s)": [2.61, 2.69, 2.98, 2.99], "C2–Mo(s)": [2.21], "C4–Mo(s)": [2.44], "C6–Mo(s)": [2.53], "C8–Mo(s)": [2.25], "C10–Mo(s)": [2.45], "C12–Mo(s)": [2.47], "C16–Mo(s)": [2.38], "C18–Mo(s)": [2.29, 2.4], "H19–Mo(s)": [2.06], "C20–Mo(s)": [2.31, 2.32], "H21–Mo(s)": [2.05], "C22–Mo(s)": [2.29]}, "own_bonds_Å": {"Mo1–C2": 2.49, "Mo1–H3": 2.04, "C2–H3": 1.15, "C2–C4": 1.5, "C4–C6": 1.42, "C6–C8": 1.46, "C8–C10": 1.47, "C2–C12": 1.49, "C10–C12": 1.41, "Mo1–C14": 2.32, "C14–C16": 1.45, "C16–C18": 1.46, "C18–H19": 1.15, "C18–C20": 1.48, "C20–H21": 1.15, "C20–C22": 1.46, "Mo1–C24": 2.38, "C14–C24": 1.41, "C22–C24": 1.44, "Mo1–N26": 2.31}, "bader_charge_e": -1.24, "bader_charges_e": {"Mo1": 0.88, "C2": -0.25, "C4": -0.17, "C6": -0.14, "C8": -0.18, "C10": -0.16, "C12": -0.16, "C14": -0.16, "C16": -0.18, "C18": -0.26, "C20": -0.27, "C22": -0.15, "C24": -0.13, "N26": -1.05}, "work_function_eV": {"clean": 4.16, "with_it": 3.2}, "d_band_centre_of_the_bonded_atoms_when_clean_eV": -0.32, "largest_move_of_a_slab_atom_Å": 0.41, "wavenumbers_cm-1": "99 101 108 124 139 155 181 184 187 198 218 245 262 269 295 307 334 341 350 426 442 488 497 541 551 558 564 571 583 596 606 652 690 717 722 744 780 804 812 833 838 852 887 904 913 930 939 953 988 1028 1051 1096 1109 1119 1126 1153 1172 1175 1186 1204 1276 1280 1324 1335 1342 1349 1375 1395 1435 1445 1569 1600 2416 2419 2444 3003 3031 3040 3048 3049 3051 3057 3066 3069 3295 3398 3426", "poses_and_their_eV_above_it_on_the_structures_mesh": [["Mo to 4 Mo and 1 N; C to 1 Mo (×8); C to 2 Mo (×2); H to 1 Mo (×2)", 0.0], ["Mo to 3 Mo and 1 N; C to 1 Mo (×3); C to 2 Mo (×3); H to 1 Mo (×3)", 1.39]], "structure_Å": "Mo1 0.00 0.00 1.58; C2 0.21 2.46 1.87; H3 0.23 1.68 2.71; C4 -1.02 3.31 1.97; H5 -1.91 2.87 2.42; C6 -0.93 4.72 1.98; H7 -1.80 5.29 2.34; C8 0.34 5.43 1.86; H9 0.39 6.40 2.36; C10 1.56 4.61 1.96; H11 2.46 5.09 2.33; C12 1.51 3.20 1.96; H13 2.37 2.64 2.35; C14 1.53 -0.72 3.16; H15 1.56 -0.05 4.03; C16 2.66 -0.75 2.25; H17 3.50 -0.08 2.48; C18 2.98 -1.98 1.54; H19 4.08 -2.29 1.71; C20 2.00 -3.08 1.54; H21 2.42 -4.13 1.76; C22 0.73 -2.90 2.23; H23 0.15 -3.79 2.49; C24 0.57 -1.75 3.09; H25 -0.20 -1.80 3.87; N26 -1.76 0.14 3.07; H27 -2.43 0.84 2.74; H28 -1.52 0.35 4.04; H29 -2.25 -0.76 3.05; Mo(s) 0.27 1.84 -0.25; Mo(s) 0.36 -2.52 0.00; N(s) 0.23 -0.41 -0.32; Mo(s) -1.97 -0.35 -0.22; Mo(s) 2.41 -0.50 -0.10; Mo(s) -1.92 3.92 -0.21; Mo(s) 0.25 5.97 -0.32; Mo(s) 2.44 3.90 -0.22; Mo(s) 4.44 -2.44 -0.31; Mo(s) 2.38 -4.50 -0.26"}, "notes_on_the_results": {"doubts": ["It has a ring that lies on the slab, and holds its Mo by only one carbon, so it's well on the way to splitting."]}, "run_times": ["a search for a fragment's poses with the learned potential PET-MAD (191 atoms): 2,623 s on 16 vCPUs (Intel Xeon).", "relaxations with a learned potential, and not DFT (191 atoms): 44 s on one shared H100.", "rev-vdW-DF2 relaxation of a slab, 3 runs (162 to 191 atoms): 446 to 867 s each on 16 vCPUs (AMD EPYC, Intel Xeon).", "rev-vdW-DF2 single point on a slab, with a search for lower electronic states, 3 runs (162 to 191 atoms): 73 to 2,104 s each on 16 vCPUs (AMD EPYC, Intel Xeon).", "r²SCAN+rVV10 single point on a slab, with a search for lower electronic states, 2 runs (162 to 191 atoms): 229 to 1,098 s each on 16 vCPUs (AMD EPYC, Intel Xeon).", "optB88-vdW single point on a slab, with a search for lower electronic states, 2 runs (162 to 191 atoms): 88 to 117 s each on 16 vCPUs (AMD EPYC, Intel Xeon).", "RPBE single point on a slab, with a search for lower electronic states, 2 runs (162 to 191 atoms): 68 to 267 s each on 16 vCPUs (AMD EPYC, Intel Xeon).", "rev-vdW-DF2 force constants of an adsorbate by finite differences in the DFT code, 5 runs (191 atoms): 1,906 to 3,979 s each on 16 vCPUs (AMD EPYC, Intel Xeon)."]}